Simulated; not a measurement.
{"material": "amorphous Ta₀.₇Lu₀.₃O₂.₂ on GaN", "family": "amorphous insulators on GaN and silicon carbide", "design": {"channel": "GaN", "host": "Ta", "guest": "Lu", "share": 0.3, "nitrogen": 0}, "what": "one periodic stack of amorphous Ta₀.₇Lu₀.₃O₂.₂ and GaN(0001), with two interfaces", "formula": "Ga120Lu9Ta21H18N120O75", "method": "Quenched from the melt with the learned potential PET-MAD, and partly relaxed in r²SCAN with the channel's inner planes held. The barriers use this stack's line-up, HSE06 edges for the channel, and dielectric-dependent PBE0 edges for the vibrating glass. The channel is two mirrored halves, whose backs are capped with hydrogen and face each other across a gap.", "check_against_measurements": {"summary": "Barriers for holes were compared with 18 photoemission values from three groups, mostly of simple oxides on GaN. A change of insulator within one group's values was 0.63 eV off, against 1.03 eV for predicting no change, but among the metal oxides alone it was hardly better than predicting no change. Barriers for electrons failed the same check (1.6 eV off, no better than no change), and oxynitrides, the interface's own dipole and the other properties are unchecked.", "properties": {"barrier for holes": {"bar": "missed, with an error in a change of 0.63 eV, where 0.5 was allowed and predicting no change gives 1.03", "least_change_taken_as_resolved": "0.65 eV"}}, "failed": {"barrier for electrons": "an error in a change of 1.63 eV, against a bar of 0.50 and 1.60 for predicting no change"}}, "known_limit": "Against 12 measured cases on GaN and SiC, ten of this method's conduction edges were within about 0.8 eV, as often high as low. MgO's was about 3 eV too low, and that of an oxide of Al and Ti 1.5 eV too high. So a change in the barrier for electrons between insulators was no better than predicting none.", "caveats": ["By our own rule, a cell is partly crystallised if its cations' strongest Bragg peak is over half a perfect crystal's. Glassy ones have 0.15 to 0.4 of it, and some lie between.", "The hybrid's gaps of these glasses can miss those of real films by about 2 eV either way. Silica's is 9.9 eV against a measured 8.9 (Afanas'ev and Stesmans, 2000), and MgO's barriers on GaN are 2.3 eV for holes and 0.1 for electrons, against a measured 1.2 and 2.8 (Supardan and colleagues, 2019)."], "against_photoemission": "This very pair wasn't compared. In the check's Ta₂O₅ on GaN, the insulator's conduction edge over the channel's valence edge is 0.78 eV above one group's measured value, and the barrier for holes is 0.44 eV above one group's measured value. This design may miss by another amount.", "quench_ps": 13.8, "partly_crystallised": false, "strongest_bragg_peak_of_the_cations": 0.431, "barriers_ev": {"electrons": 1.304, "holes": 1.198}, "r2scan_gap_at_one_k_point_ev": 2.209, "largest_force_left_ev_angstrom": 0.166, "structure_from_learned_potential": {"lattice_angstrom": [[9.567, 5.524, 0.0], [-9.567, 5.524, 0.0], [0.0, 0.0, 44.461]], "sites_fractional": [["Ga", 0.0038, 0.5028, 0.6299], ["Ga", 0.1647, 0.8346, 0.6283], ["Ga", 0.9992, 0.0031, 0.6318], ["Ga", 0.1669, 0.3313, 0.6324], ["Ga", 0.3305, 0.6667, 0.6296], ["Ga", 0.333, 0.1668, 0.6294], ["Ga", 0.5009, 0.5003, 0.6305], ["Ga", 0.6663, 0.8329, 0.6322], ["Ga", 0.4982, 0.0007, 0.6306], ["Ga", 0.6647, 0.332, 0.63], ["Ga", 0.8295, 0.6671, 0.6311], ["Ga", 0.8313, 0.1689, 0.6327], ["N", 0.1665, 0.6683, 0.6146], ["N", 0.3335, 0.0012, 0.6159], ["N", 0.1664, 0.1665, 0.6162], ["N", 0.3331, 0.4992, 0.617], ["N", 0.4999, 0.8342, 0.6175], ["N", 0.5005, 0.3346, 0.616], ["N", 0.6643, 0.6669, 0.6161], ["N", 0.8311, 0.0021, 0.6179], ["N", 0.6659, 0.1668, 0.6162], ["N", 0.8329, 0.5, 0.617], ["N", 0.9957, 0.8346, 0.617], ["N", 0.0003, 0.3325, 0.6177], ["Ga", 0.1667, 0.6666, 0.5717], ["Ga", 0.334, 0.0005, 0.5722], ["Ga", 0.1664, 0.1667, 0.5727], ["Ga", 0.3331, 0.4993, 0.5729], ["Ga", 0.5005, 0.8335, 0.573], ["Ga", 0.5003, 0.3338, 0.5723], ["Ga", 0.6663, 0.6668, 0.5726], ["Ga", 0.8329, 0.0004, 0.5735], ["Ga", 0.6671, 0.1668, 0.5726], ["Ga", 0.8333, 0.5001, 0.5728], ["Ga", 0.9989, 0.8337, 0.5728], ["Ga", 0.0001, 0.3327, 0.5733], ["N", 0.0, 0.5, 0.5583], ["N", 0.1667, 0.8333, 0.5583], ["N", 0.0, 0.0, 0.5583], ["N", 0.1667, 0.3333, 0.5583], ["N", 0.3333, 0.6667, 0.5583], ["N", 0.3333, 0.1667, 0.5583], ["N", 0.5, 0.5, 0.5583], ["N", 0.6667, 0.8333, 0.5583], ["N", 0.5, 0.0, 0.5583], ["N", 0.6667, 0.3333, 0.5583], ["N", 0.8333, 0.6667, 0.5583], ["N", 0.8333, 0.1667, 0.5583], ["Ga", 0.0, 0.5, 0.5142], ["Ga", 0.1667, 0.8333, 0.5142], ["Ga", 0.0, 0.0, 0.5142], ["Ga", 0.1667, 0.3333, 0.5142], ["Ga", 0.3333, 0.6667, 0.5142], ["Ga", 0.3333, 0.1667, 0.5142], ["Ga", 0.5, 0.5, 0.5142], ["Ga", 0.6667, 0.8333, 0.5142], ["Ga", 0.5, 0.0, 0.5142], ["Ga", 0.6667, 0.3333, 0.5142], ["Ga", 0.8333, 0.6667, 0.5142], ["Ga", 0.8333, 0.1667, 0.5142], ["N", 0.1667, 0.6667, 0.4998], ["N", 0.3333, 1.0, 0.4998], ["N", 0.1667, 0.1667, 0.4998], ["N", 0.3333, 0.5, 0.4998], ["N", 0.5, 0.8333, 0.4998], ["N", 0.5, 0.3333, 0.4998], ["N", 0.6667, 0.6667, 0.4998], ["N", 0.8333, 1.0, 0.4998], ["N", 0.6667, 0.1667, 0.4998], ["N", 0.8333, 0.5, 0.4998], ["N", 0.0, 0.8333, 0.4998], ["N", 1.0, 0.3333, 0.4998], ["Ga", 0.1667, 0.6667, 0.4558], ["Ga", 0.3333, 1.0, 0.4558], ["Ga", 0.1667, 0.1667, 0.4558], ["Ga", 0.3333, 0.5, 0.4558], ["Ga", 0.5, 0.8333, 0.4558], ["Ga", 0.5, 0.3333, 0.4558], ["Ga", 0.6667, 0.6667, 0.4558], ["Ga", 0.8333, 1.0, 0.4558], ["Ga", 0.6667, 0.1667, 0.4558], ["Ga", 0.8333, 0.5, 0.4558], ["Ga", 0.0, 0.8333, 0.4558], ["Ga", 1.0, 0.3333, 0.4558], ["N", 0.0, 0.5, 0.4414], ["N", 0.1667, 0.8333, 0.4414], ["N", 0.0, 0.0, 0.4414], ["N", 0.1667, 0.3333, 0.4414], ["N", 0.3333, 0.6667, 0.4414], ["N", 0.3333, 0.1667, 0.4414], ["N", 0.5, 0.5, 0.4414], ["N", 0.6667, 0.8333, 0.4414], ["N", 0.5, 0.0, 0.4414], ["N", 0.6667, 0.3333, 0.4414], ["N", 0.8333, 0.6667, 0.4414], ["N", 0.8333, 0.1667, 0.4414], ["Ga", 0.0, 0.5, 0.3974], ["Ga", 0.1667, 0.8333, 0.3974], ["Ga", 0.0, 0.0, 0.3974], ["Ga", 0.1667, 0.3333, 0.3974], ["Ga", 0.3333, 0.6667, 0.3974], ["Ga", 0.3333, 0.1667, 0.3974], ["Ga", 0.5, 0.5, 0.3974], ["Ga", 0.6667, 0.8333, 0.3974], ["Ga", 0.5, 0.0, 0.3974], ["Ga", 0.6667, 0.3333, 0.3974], ["Ga", 0.8333, 0.6667, 0.3974], ["Ga", 0.8333, 0.1667, 0.3974], ["N", 0.1667, 0.6667, 0.383], ["N", 0.3333, 1.0, 0.383], ["N", 0.1667, 0.1667, 0.383], ["N", 0.3333, 0.5, 0.383], ["N", 0.5, 0.8333, 0.383], ["N", 0.5, 0.3333, 0.383], ["N", 0.6667, 0.6667, 0.383], ["N", 0.8333, 1.0, 0.383], ["N", 0.6667, 0.1667, 0.383], ["N", 0.8333, 0.5, 0.383], ["N", 0.0, 0.8333, 0.383], ["N", 1.0, 0.3333, 0.383], ["H", 0.3333, 1.0, 0.3601], ["H", 0.1667, 0.1667, 0.3601], ["H", 0.3333, 0.5, 0.3601], ["H", 0.5, 0.8333, 0.3601], ["H", 0.6667, 0.6667, 0.3601], ["H", 0.6667, 0.1667, 0.3601], ["H", 0.8333, 0.5, 0.3601], ["H", 0.0, 0.8333, 0.3601], ["H", 1.0, 0.3333, 0.3601], ["Ga", 0.0017, 0.5015, 0.0006], ["Ga", 0.1657, 0.831, 0.0013], ["Ga", 0.0094, 0.0035, 0.9993], ["Ga", 0.1698, 0.332, 0.9985], ["Ga", 0.3366, 0.6692, 0.0019], ["Ga", 0.3385, 0.1716, 0.9965], ["Ga", 0.5045, 0.4987, 0.9987], ["Ga", 0.6668, 0.8312, 0.0019], ["Ga", 0.5027, 0.9995, 0.002], ["Ga", 0.6715, 0.3368, 0.0034], ["Ga", 0.8335, 0.6708, 0.0004], ["Ga", 0.8333, 0.1651, 0.0022], ["N", 0.1672, 0.6646, 0.0155], ["N", 0.3336, 0.003, 0.0126], ["N", 0.1741, 0.1699, 0.0142], ["N", 0.3363, 0.4993, 0.0128], ["N", 0.5018, 0.8329, 0.0166], ["N", 0.5007, 0.3316, 0.0143], ["N", 0.6651, 0.664, 0.0155], ["N", 0.8384, 0.9997, 0.0135], ["N", 0.6687, 0.168, 0.016], ["N", 0.8389, 0.5059, 0.0149], ["N", 0.0015, 0.8354, 0.0151], ["N", 0.004, 0.3347, 0.0137], ["Ga", 0.1666, 0.6663, 0.059], ["Ga", 0.3332, 0.0013, 0.0577], ["Ga", 0.1682, 0.1671, 0.0579], ["Ga", 0.334, 0.4995, 0.0576], ["Ga", 0.5002, 0.833, 0.0594], ["Ga", 0.4988, 0.3327, 0.0582], ["Ga", 0.6661, 0.6656, 0.0587], ["Ga", 0.8345, 0.9995, 0.0582], ["Ga", 0.6668, 0.1666, 0.0593], ["Ga", 0.8348, 0.5018, 0.0588], ["Ga", 0.9999, 0.8337, 0.0585], ["Ga", 0.0016, 0.3341, 0.0582], ["N", 0.0, 0.5, 0.0728], ["N", 0.1667, 0.8333, 0.0728], ["N", 0.0, 0.0, 0.0728], ["N", 0.1667, 0.3333, 0.0728], ["N", 0.3333, 0.6667, 0.0728], ["N", 0.3333, 0.1667, 0.0728], ["N", 0.5, 0.5, 0.0728], ["N", 0.6667, 0.8333, 0.0728], ["N", 0.5, 0.0, 0.0728], ["N", 0.6667, 0.3333, 0.0728], ["N", 0.8333, 0.6667, 0.0728], ["N", 0.8333, 0.1667, 0.0728], ["Ga", 0.0, 0.5, 0.1168], ["Ga", 0.1667, 0.8333, 0.1168], ["Ga", 0.0, 0.0, 0.1168], ["Ga", 0.1667, 0.3333, 0.1168], ["Ga", 0.3333, 0.6667, 0.1168], ["Ga", 0.3333, 0.1667, 0.1168], ["Ga", 0.5, 0.5, 0.1168], ["Ga", 0.6667, 0.8333, 0.1168], ["Ga", 0.5, 0.0, 0.1168], ["Ga", 0.6667, 0.3333, 0.1168], ["Ga", 0.8333, 0.6667, 0.1168], ["Ga", 0.8333, 0.1667, 0.1168], ["N", 0.1667, 0.6667, 0.1312], ["N", 0.3333, 1.0, 0.1312], ["N", 0.1667, 0.1667, 0.1312], ["N", 0.3333, 0.5, 0.1312], ["N", 0.5, 0.8333, 0.1312], ["N", 0.5, 0.3333, 0.1312], ["N", 0.6667, 0.6667, 0.1312], ["N", 0.8333, 1.0, 0.1312], ["N", 0.6667, 0.1667, 0.1312], ["N", 0.8333, 0.5, 0.1312], ["N", 0.0, 0.8333, 0.1312], ["N", 1.0, 0.3333, 0.1312], ["Ga", 0.1667, 0.6667, 0.1752], ["Ga", 0.3333, 1.0, 0.1752], ["Ga", 0.1667, 0.1667, 0.1752], ["Ga", 0.3333, 0.5, 0.1752], ["Ga", 0.5, 0.8333, 0.1752], ["Ga", 0.5, 0.3333, 0.1752], ["Ga", 0.6667, 0.6667, 0.1752], ["Ga", 0.8333, 1.0, 0.1752], ["Ga", 0.6667, 0.1667, 0.1752], ["Ga", 0.8333, 0.5, 0.1752], ["Ga", 0.0, 0.8333, 0.1752], ["Ga", 1.0, 0.3333, 0.1752], ["N", 0.0, 0.5, 0.1896], ["N", 0.1667, 0.8333, 0.1896], ["N", 0.0, 0.0, 0.1896], ["N", 0.1667, 0.3333, 0.1896], ["N", 0.3333, 0.6667, 0.1896], ["N", 0.3333, 0.1667, 0.1896], ["N", 0.5, 0.5, 0.1896], ["N", 0.6667, 0.8333, 0.1896], ["N", 0.5, 0.0, 0.1896], ["N", 0.6667, 0.3333, 0.1896], ["N", 0.8333, 0.6667, 0.1896], ["N", 0.8333, 0.1667, 0.1896], ["Ga", 0.0, 0.5, 0.2337], ["Ga", 0.1667, 0.8333, 0.2337], ["Ga", 0.0, 0.0, 0.2337], ["Ga", 0.1667, 0.3333, 0.2337], ["Ga", 0.3333, 0.6667, 0.2337], ["Ga", 0.3333, 0.1667, 0.2337], ["Ga", 0.5, 0.5, 0.2337], ["Ga", 0.6667, 0.8333, 0.2337], ["Ga", 0.5, 0.0, 0.2337], ["Ga", 0.6667, 0.3333, 0.2337], ["Ga", 0.8333, 0.6667, 0.2337], ["Ga", 0.8333, 0.1667, 0.2337], ["N", 0.1667, 0.6667, 0.2481], ["N", 0.3333, 1.0, 0.2481], ["N", 0.1667, 0.1667, 0.2481], ["N", 0.3333, 0.5, 0.2481], ["N", 0.5, 0.8333, 0.2481], ["N", 0.5, 0.3333, 0.2481], ["N", 0.6667, 0.6667, 0.2481], ["N", 0.8333, 1.0, 0.2481], ["N", 0.6667, 0.1667, 0.2481], ["N", 0.8333, 0.5, 0.2481], ["N", 0.0, 0.8333, 0.2481], ["N", 1.0, 0.3333, 0.2481], ["H", 0.3333, 1.0, 0.271], ["H", 0.1667, 0.1667, 0.271], ["H", 0.3333, 0.5, 0.271], ["H", 0.5, 0.8333, 0.271], ["H", 0.6667, 0.6667, 0.271], ["H", 0.6667, 0.1667, 0.271], ["H", 0.8333, 0.5, 0.271], ["H", 0.0, 0.8333, 0.271], ["H", 1.0, 0.3333, 0.271], ["O", 0.9633, 0.8082, 0.7933], ["Ta", 0.6793, 0.6888, 0.7015], ["Ta", 0.8358, 0.3154, 0.9365], ["O", 0.172, 0.3009, 0.9574], ["Lu", 0.0149, 0.8376, 0.7456], ["Lu", 0.8502, 0.1905, 0.756], ["O", 0.8279, 0.1807, 0.9608], ["Lu", 0.8467, 0.5076, 0.6961], ["O", 0.3232, 0.6859, 0.9608], ["O", 0.092, 0.4127, 0.8508], ["O", 0.4523, 0.135, 0.8236], ["Ta", 0.351, 0.162, 0.7934], ["O", 0.8117, 0.7981, 0.908], ["O", 0.6663, 0.2543, 0.914], ["O", 0.2223, 0.7132, 0.7756], ["O", 0.6457, 0.0512, 0.7321], ["O", 0.4902, 0.3343, 0.7745], ["O", 0.3999, 0.5787, 0.8481], ["O", 0.6311, 0.4857, 0.8352], ["O", 0.7929, 0.3365, 0.7281], ["Ta", 0.6668, 0.8744, 0.8068], ["O", 0.3674, 0.2108, 0.9521], ["O", 0.1528, 0.0778, 0.7961], ["O", 0.5031, 0.4913, 0.6734], ["O", 0.1409, 0.03, 0.7261], ["O", 0.6701, 0.8082, 0.6729], ["O", 0.5182, 0.6457, 0.7227], ["O", 0.6514, 0.9844, 0.91], ["O", 0.0667, 0.0199, 0.9593], ["Lu", 0.9965, 0.8388, 0.9303], ["O", 0.9979, 0.3871, 0.7826], ["O", 0.805, 0.1831, 0.6741], ["Lu", 0.432, 0.9076, 0.7554], ["O", 0.1701, 0.5299, 0.7243], ["O", 0.6951, 0.3565, 0.9621], ["O", 0.8223, 0.7937, 0.7281], ["O", 0.6854, 0.2873, 0.8515], ["O", 0.6224, 0.919, 0.8429], ["Ta", 0.5191, 0.8546, 0.9341], ["O", 0.3015, 0.6492, 0.6706], ["Ta", 0.0187, 0.2169, 0.8775], ["O", 0.2545, 0.7402, 0.859], ["O", 0.2103, 0.3, 0.8946], ["O", 0.0028, 0.1884, 0.7274], ["O", 0.536, 0.4876, 0.9577], ["O", 0.4346, 0.043, 0.8767], ["O", 0.637, 0.8039, 0.9611], ["O", 0.3696, 0.3035, 0.8284], ["O", 0.9401, 0.3105, 0.905], ["O", 0.5138, 0.0223, 0.6722], ["Ta", 0.52, 0.2968, 0.8514], ["O", 0.5157, 0.69, 0.914], ["O", 0.6662, 0.6998, 0.8046], ["Ta", 0.1762, 0.1785, 0.9292], ["O", 0.1815, 0.3249, 0.6735], ["O", 0.1741, 0.832, 0.669], ["Ta", 0.1694, 0.6632, 0.9354], ["O", 0.3487, 0.0291, 0.769], ["Ta", 0.0407, 0.9483, 0.8279], ["Ta", 0.4747, 0.3212, 0.698], ["O", 0.9889, 0.0963, 0.9107], ["Lu", 0.8797, 0.3519, 0.8254], ["O", 0.2061, 0.5503, 0.9077], ["Lu", 0.3292, 0.5113, 0.7001], ["Ta", 0.5563, 0.3434, 0.9309], ["O", 0.8583, 0.1816, 0.8536], ["O", 0.13, 0.7841, 0.9613], ["Ta", 0.1701, 0.5342, 0.7667], ["O", 0.3053, 0.4968, 0.7796], ["O", 0.511, 0.8205, 0.7851], ["Ta", 0.1778, 0.7019, 0.6942], ["O", 0.461, 0.2895, 0.8918], ["O", 0.8236, 0.704, 0.9604], ["O", 0.1912, 0.0076, 0.9072], ["O", 0.8751, 0.7923, 0.8449], ["O", 0.3524, 0.1868, 0.6708], ["O", 0.6701, 0.515, 0.9119], ["O", 0.5211, 0.9816, 0.9624], ["Ta", 0.1178, 0.1573, 0.7029], ["O", 0.9962, 0.4931, 0.9557], ["Ta", 0.6659, 0.6742, 0.9306], ["Ta", 0.2486, 0.5736, 0.8663], ["O", 0.0359, 0.0912, 0.8497], ["Ta", 0.8138, 0.6386, 0.8169], ["Ta", 0.6497, 0.1512, 0.6969], ["O", 0.0845, 0.7259, 0.9055], ["Ta", 0.2583, 0.9022, 0.8837], ["O", 0.0104, 0.0346, 0.6724], ["O", 0.717, 0.2661, 0.7847], ["O", 0.3261, 0.82, 0.7173], ["O", 0.7997, 0.6464, 0.6721], ["O", 0.7765, 0.54, 0.7762], ["O", 0.1731, 0.9234, 0.8467], ["Lu", 0.4597, 0.5115, 0.8097], ["O", 0.0225, 0.6749, 0.7207], ["O", 0.6515, 0.4835, 0.7198], ["O", 0.9122, 0.5574, 0.8305], ["O", 0.8122, 0.0329, 0.7889], ["Lu", 0.6468, 0.0846, 0.8708], ["O", 0.0165, 0.5303, 0.6708], ["O", 0.6526, 0.323, 0.6729], ["Ta", 0.6705, 0.3667, 0.7577], ["O", 0.3241, 0.3165, 0.7189], ["O", 0.3417, 0.8305, 0.9155], ["O", 0.5264, 0.213, 0.7236]]}, "structure_after_r2scan": {"lattice_angstrom": [[9.567, 5.524, 0.0], [-9.567, 5.524, 0.0], [0.0, 0.0, 44.461]], "sites_fractional": [["Ga", 0.004, 0.5016, 0.6308], ["Ga", 0.1672, 0.8334, 0.6295], ["Ga", 0.9996, 0.0017, 0.6323], ["Ga", 0.1665, 0.3288, 0.6328], ["Ga", 0.3307, 0.6639, 0.6298], ["Ga", 0.3343, 0.1651, 0.6289], ["Ga", 0.5016, 0.4977, 0.6308], ["Ga", 0.6673, 0.8302, 0.633], ["Ga", 0.4996, 0.9989, 0.6307], ["Ga", 0.6659, 0.3301, 0.6307], ["Ga", 0.8296, 0.6638, 0.632], ["Ga", 0.8323, 0.1671, 0.632], ["N", 0.167, 0.667, 0.6151], ["N", 0.3342, 0.9988, 0.6158], ["N", 0.1667, 0.1647, 0.6164], ["N", 0.3333, 0.4965, 0.6173], ["N", 0.5009, 0.8313, 0.6177], ["N", 0.5022, 0.3335, 0.6159], ["N", 0.6656, 0.6649, 0.6165], ["N", 0.8314, 0.9993, 0.6179], ["N", 0.6664, 0.1655, 0.616], ["N", 0.8338, 0.4986, 0.6173], ["N", 0.9974, 0.8327, 0.6181], ["N", 0.0016, 0.3324, 0.6178], ["Ga", 0.1666, 0.6665, 0.5721], ["Ga", 0.3339, 0.9999, 0.5723], ["Ga", 0.1662, 0.1666, 0.5728], ["Ga", 0.3332, 0.4989, 0.5731], ["Ga", 0.5008, 0.8333, 0.5733], ["Ga", 0.5009, 0.3339, 0.5724], ["Ga", 0.6666, 0.6666, 0.5729], ["Ga", 0.8328, 0.9999, 0.5736], ["Ga", 0.6669, 0.1667, 0.5726], ["Ga", 0.8334, 0.5, 0.5732], ["Ga", 0.9991, 0.8334, 0.5734], ["Ga", 0.0003, 0.3331, 0.5734], ["N", 0.0, 0.5, 0.5583], ["N", 0.1667, 0.8333, 0.5583], ["N", 0.0, 0.0, 0.5583], ["N", 0.1667, 0.3333, 0.5583], ["N", 0.3333, 0.6667, 0.5583], ["N", 0.3333, 0.1667, 0.5583], ["N", 0.5, 0.5, 0.5583], ["N", 0.6667, 0.8333, 0.5583], ["N", 0.5, 0.0, 0.5583], ["N", 0.6667, 0.3333, 0.5583], ["N", 0.8333, 0.6667, 0.5583], ["N", 0.8333, 0.1667, 0.5583], ["Ga", 0.0, 0.5, 0.5142], ["Ga", 0.1667, 0.8333, 0.5142], ["Ga", 0.0, 0.0, 0.5142], ["Ga", 0.1667, 0.3333, 0.5142], ["Ga", 0.3333, 0.6667, 0.5142], ["Ga", 0.3333, 0.1667, 0.5142], ["Ga", 0.5, 0.5, 0.5142], ["Ga", 0.6667, 0.8333, 0.5142], ["Ga", 0.5, 0.0, 0.5142], ["Ga", 0.6667, 0.3333, 0.5142], ["Ga", 0.8333, 0.6667, 0.5142], ["Ga", 0.8333, 0.1667, 0.5142], ["N", 0.1667, 0.6667, 0.4998], ["N", 0.3333, 1.0, 0.4998], ["N", 0.1667, 0.1667, 0.4998], ["N", 0.3333, 0.5, 0.4998], ["N", 0.5, 0.8333, 0.4998], ["N", 0.5, 0.3333, 0.4998], ["N", 0.6667, 0.6667, 0.4998], ["N", 0.8333, 1.0, 0.4998], ["N", 0.6667, 0.1667, 0.4998], ["N", 0.8333, 0.5, 0.4998], ["N", 0.0, 0.8333, 0.4998], ["N", 1.0, 0.3333, 0.4998], ["Ga", 0.1667, 0.6667, 0.4558], ["Ga", 0.3333, 1.0, 0.4558], ["Ga", 0.1667, 0.1667, 0.4558], ["Ga", 0.3333, 0.5, 0.4558], ["Ga", 0.5, 0.8333, 0.4558], ["Ga", 0.5, 0.3333, 0.4558], ["Ga", 0.6667, 0.6667, 0.4558], ["Ga", 0.8333, 1.0, 0.4558], ["Ga", 0.6667, 0.1667, 0.4558], ["Ga", 0.8333, 0.5, 0.4558], ["Ga", 0.0, 0.8333, 0.4558], ["Ga", 1.0, 0.3333, 0.4558], ["N", 0.0, 0.5, 0.4414], ["N", 0.1667, 0.8333, 0.4414], ["N", 0.0, 0.0, 0.4414], ["N", 0.1667, 0.3333, 0.4414], ["N", 0.3333, 0.6667, 0.4414], ["N", 0.3333, 0.1667, 0.4414], ["N", 0.5, 0.5, 0.4414], ["N", 0.6667, 0.8333, 0.4414], ["N", 0.5, 0.0, 0.4414], ["N", 0.6667, 0.3333, 0.4414], ["N", 0.8333, 0.6667, 0.4414], ["N", 0.8333, 0.1667, 0.4414], ["Ga", 0.0, 0.5, 0.3974], ["Ga", 0.1667, 0.8333, 0.3974], ["Ga", 0.0, 0.0, 0.3974], ["Ga", 0.1667, 0.3333, 0.3974], ["Ga", 0.3333, 0.6667, 0.3974], ["Ga", 0.3333, 0.1667, 0.3974], ["Ga", 0.5, 0.5, 0.3974], ["Ga", 0.6667, 0.8333, 0.3974], ["Ga", 0.5, 0.0, 0.3974], ["Ga", 0.6667, 0.3333, 0.3974], ["Ga", 0.8333, 0.6667, 0.3974], ["Ga", 0.8333, 0.1667, 0.3974], ["N", 0.1667, 0.6667, 0.383], ["N", 0.3333, 1.0, 0.383], ["N", 0.1667, 0.1667, 0.383], ["N", 0.3333, 0.5, 0.383], ["N", 0.5, 0.8333, 0.383], ["N", 0.5, 0.3333, 0.383], ["N", 0.6667, 0.6667, 0.383], ["N", 0.8333, 1.0, 0.383], ["N", 0.6667, 0.1667, 0.383], ["N", 0.8333, 0.5, 0.383], ["N", 0.0, 0.8333, 0.383], ["N", 1.0, 0.3333, 0.383], ["H", 0.3333, 1.0, 0.3601], ["H", 0.1667, 0.1667, 0.3601], ["H", 0.3333, 0.5, 0.3601], ["H", 0.5, 0.8333, 0.3601], ["H", 0.6667, 0.6667, 0.3601], ["H", 0.6667, 0.1667, 0.3601], ["H", 0.8333, 0.5, 0.3601], ["H", 0.0, 0.8333, 0.3601], ["H", 1.0, 0.3333, 0.3601], ["Ga", 0.9985, 0.5013, 0.9998], ["Ga", 0.1621, 0.831, 0.0006], ["Ga", 0.0066, 0.0039, 0.9994], ["Ga", 0.167, 0.3319, 0.9982], ["Ga", 0.3332, 0.6694, 0.0011], ["Ga", 0.3351, 0.1714, 0.9962], ["Ga", 0.5016, 0.4988, 0.9984], ["Ga", 0.6631, 0.8311, 0.001], ["Ga", 0.4999, 0.9999, 0.0016], ["Ga", 0.6681, 0.3371, 0.0028], ["Ga", 0.8298, 0.6709, 0.9998], ["Ga", 0.8305, 0.1657, 0.0015], ["N", 0.1642, 0.6647, 0.015], ["N", 0.3304, 0.0024, 0.0125], ["N", 0.1717, 0.1703, 0.0141], ["N", 0.3336, 0.5, 0.0125], ["N", 0.4987, 0.833, 0.0161], ["N", 0.4979, 0.332, 0.0142], ["N", 0.6623, 0.6648, 0.0152], ["N", 0.835, 0.9998, 0.0131], ["N", 0.666, 0.1683, 0.0157], ["N", 0.8364, 0.5063, 0.0145], ["N", 0.9983, 0.8351, 0.0148], ["N", 0.0012, 0.3349, 0.0133], ["Ga", 0.1662, 0.6663, 0.0586], ["Ga", 0.3326, 0.0012, 0.0575], ["Ga", 0.1681, 0.1673, 0.0578], ["Ga", 0.3337, 0.4997, 0.0574], ["Ga", 0.4999, 0.833, 0.0591], ["Ga", 0.4985, 0.3327, 0.0581], ["Ga", 0.6658, 0.6659, 0.0584], ["Ga", 0.8339, 0.9995, 0.058], ["Ga", 0.6664, 0.1667, 0.0591], ["Ga", 0.8346, 0.5019, 0.0585], ["Ga", 0.9994, 0.8335, 0.0583], ["Ga", 0.0011, 0.3342, 0.0579], ["N", 0.0, 0.5, 0.0728], ["N", 0.1667, 0.8333, 0.0728], ["N", 0.0, 0.0, 0.0728], ["N", 0.1667, 0.3333, 0.0728], ["N", 0.3333, 0.6667, 0.0728], ["N", 0.3333, 0.1667, 0.0728], ["N", 0.5, 0.5, 0.0728], ["N", 0.6667, 0.8333, 0.0728], ["N", 0.5, 0.0, 0.0728], ["N", 0.6667, 0.3333, 0.0728], ["N", 0.8333, 0.6667, 0.0728], ["N", 0.8333, 0.1667, 0.0728], ["Ga", 0.0, 0.5, 0.1168], ["Ga", 0.1667, 0.8333, 0.1168], ["Ga", 0.0, 0.0, 0.1168], ["Ga", 0.1667, 0.3333, 0.1168], ["Ga", 0.3333, 0.6667, 0.1168], ["Ga", 0.3333, 0.1667, 0.1168], ["Ga", 0.5, 0.5, 0.1168], ["Ga", 0.6667, 0.8333, 0.1168], ["Ga", 0.5, 0.0, 0.1168], ["Ga", 0.6667, 0.3333, 0.1168], ["Ga", 0.8333, 0.6667, 0.1168], ["Ga", 0.8333, 0.1667, 0.1168], ["N", 0.1667, 0.6667, 0.1312], ["N", 0.3333, 1.0, 0.1312], ["N", 0.1667, 0.1667, 0.1312], ["N", 0.3333, 0.5, 0.1312], ["N", 0.5, 0.8333, 0.1312], ["N", 0.5, 0.3333, 0.1312], ["N", 0.6667, 0.6667, 0.1312], ["N", 0.8333, 1.0, 0.1312], ["N", 0.6667, 0.1667, 0.1312], ["N", 0.8333, 0.5, 0.1312], ["N", 0.0, 0.8333, 0.1312], ["N", 1.0, 0.3333, 0.1312], ["Ga", 0.1667, 0.6667, 0.1752], ["Ga", 0.3333, 1.0, 0.1752], ["Ga", 0.1667, 0.1667, 0.1752], ["Ga", 0.3333, 0.5, 0.1752], ["Ga", 0.5, 0.8333, 0.1752], ["Ga", 0.5, 0.3333, 0.1752], ["Ga", 0.6667, 0.6667, 0.1752], ["Ga", 0.8333, 1.0, 0.1752], ["Ga", 0.6667, 0.1667, 0.1752], ["Ga", 0.8333, 0.5, 0.1752], ["Ga", 0.0, 0.8333, 0.1752], ["Ga", 1.0, 0.3333, 0.1752], ["N", 0.0, 0.5, 0.1896], ["N", 0.1667, 0.8333, 0.1896], ["N", 0.0, 0.0, 0.1896], ["N", 0.1667, 0.3333, 0.1896], ["N", 0.3333, 0.6667, 0.1896], ["N", 0.3333, 0.1667, 0.1896], ["N", 0.5, 0.5, 0.1896], ["N", 0.6667, 0.8333, 0.1896], ["N", 0.5, 0.0, 0.1896], ["N", 0.6667, 0.3333, 0.1896], ["N", 0.8333, 0.6667, 0.1896], ["N", 0.8333, 0.1667, 0.1896], ["Ga", 0.0, 0.5, 0.2337], ["Ga", 0.1667, 0.8333, 0.2337], ["Ga", 0.0, 0.0, 0.2337], ["Ga", 0.1667, 0.3333, 0.2337], ["Ga", 0.3333, 0.6667, 0.2337], ["Ga", 0.3333, 0.1667, 0.2337], ["Ga", 0.5, 0.5, 0.2337], ["Ga", 0.6667, 0.8333, 0.2337], ["Ga", 0.5, 0.0, 0.2337], ["Ga", 0.6667, 0.3333, 0.2337], ["Ga", 0.8333, 0.6667, 0.2337], ["Ga", 0.8333, 0.1667, 0.2337], ["N", 0.1667, 0.6667, 0.2481], ["N", 0.3333, 1.0, 0.2481], ["N", 0.1667, 0.1667, 0.2481], ["N", 0.3333, 0.5, 0.2481], ["N", 0.5, 0.8333, 0.2481], ["N", 0.5, 0.3333, 0.2481], ["N", 0.6667, 0.6667, 0.2481], ["N", 0.8333, 1.0, 0.2481], ["N", 0.6667, 0.1667, 0.2481], ["N", 0.8333, 0.5, 0.2481], ["N", 0.0, 0.8333, 0.2481], ["N", 1.0, 0.3333, 0.2481], ["H", 0.3333, 1.0, 0.271], ["H", 0.1667, 0.1667, 0.271], ["H", 0.3333, 0.5, 0.271], ["H", 0.5, 0.8333, 0.271], ["H", 0.6667, 0.6667, 0.271], ["H", 0.6667, 0.1667, 0.271], ["H", 0.8333, 0.5, 0.271], ["H", 0.0, 0.8333, 0.271], ["H", 1.0, 0.3333, 0.271], ["O", 0.9419, 0.7684, 0.7936], ["Ta", 0.6827, 0.6833, 0.7029], ["Ta", 0.8262, 0.3153, 0.9361], ["O", 0.1656, 0.3009, 0.9571], ["Lu", 0.03, 0.8426, 0.7479], ["Lu", 0.8222, 0.1235, 0.762], ["O", 0.8182, 0.1804, 0.9604], ["Lu", 0.8488, 0.5048, 0.699], ["O", 0.3138, 0.6853, 0.9599], ["O", 0.0644, 0.4025, 0.8506], ["O", 0.4426, 0.0949, 0.8189], ["Ta", 0.3313, 0.1151, 0.7909], ["O", 0.7989, 0.7929, 0.9069], ["O", 0.6578, 0.2588, 0.9133], ["O", 0.2439, 0.6537, 0.7821], ["O", 0.6597, 0.0411, 0.7292], ["O", 0.469, 0.283, 0.7726], ["O", 0.3656, 0.5505, 0.8459], ["O", 0.595, 0.4435, 0.8345], ["O", 0.7897, 0.3251, 0.7283], ["Ta", 0.6781, 0.8405, 0.8109], ["O", 0.3578, 0.2087, 0.9521], ["O", 0.1282, 0.0398, 0.7913], ["O", 0.503, 0.485, 0.6736], ["O", 0.1449, 0.03, 0.7246], ["O", 0.6737, 0.8013, 0.6736], ["O", 0.5204, 0.6409, 0.7237], ["O", 0.6321, 0.9822, 0.908], ["O", 0.06, 0.0198, 0.9593], ["Lu", 0.9844, 0.8396, 0.93], ["O", 0.9767, 0.3436, 0.7841], ["O", 0.8119, 0.1804, 0.6729], ["Lu", 0.4048, 0.8474, 0.7625], ["O", 0.1647, 0.5054, 0.7256], ["O", 0.6876, 0.3577, 0.9617], ["O", 0.8293, 0.7849, 0.7291], ["O", 0.6609, 0.2551, 0.8501], ["O", 0.591, 0.8718, 0.842], ["Ta", 0.5041, 0.8531, 0.9332], ["O", 0.2991, 0.6392, 0.6707], ["Ta", 0.9982, 0.2033, 0.8783], ["O", 0.2368, 0.7339, 0.8572], ["O", 0.1919, 0.2938, 0.8946], ["O", 0.9891, 0.1693, 0.7309], ["O", 0.527, 0.4881, 0.9574], ["O", 0.4085, 0.0389, 0.8725], ["O", 0.6264, 0.8048, 0.9603], ["O", 0.3355, 0.2433, 0.8271], ["O", 0.9272, 0.3051, 0.9045], ["O", 0.5179, 0.0156, 0.6719], ["Ta", 0.4898, 0.2526, 0.8513], ["O", 0.5038, 0.6894, 0.9135], ["O", 0.6149, 0.6493, 0.8001], ["Ta", 0.1703, 0.1779, 0.9292], ["O", 0.1771, 0.3192, 0.6741], ["O", 0.1873, 0.8306, 0.6704], ["Ta", 0.1621, 0.6658, 0.9343], ["O", 0.2981, 0.9585, 0.7685], ["Ta", 0.0001, 0.9446, 0.8234], ["Ta", 0.4758, 0.3134, 0.6978], ["O", 0.976, 0.0868, 0.9112], ["Lu", 0.8601, 0.3371, 0.8261], ["O", 0.1905, 0.5476, 0.9062], ["Lu", 0.3332, 0.5059, 0.7003], ["Ta", 0.547, 0.3411, 0.9296], ["O", 0.8347, 0.1577, 0.8535], ["O", 0.121, 0.7838, 0.9607], ["Ta", 0.1532, 0.4743, 0.7671], ["O", 0.2737, 0.4133, 0.7766], ["O", 0.6065, 0.8984, 0.7798], ["Ta", 0.1818, 0.6961, 0.6953], ["O", 0.4449, 0.279, 0.8918], ["O", 0.8137, 0.7028, 0.96], ["O", 0.1793, 0.0055, 0.9064], ["O", 0.8149, 0.7879, 0.8369], ["O", 0.3602, 0.1833, 0.6697], ["O", 0.6534, 0.5128, 0.9105], ["O", 0.5087, 0.9808, 0.9617], ["Ta", 0.1092, 0.1541, 0.704], ["O", 0.9894, 0.4932, 0.955], ["Ta", 0.6528, 0.6716, 0.9301], ["Ta", 0.2245, 0.5634, 0.8646], ["O", 0.0315, 0.091, 0.8495], ["Ta", 0.784, 0.6102, 0.8145], ["Ta", 0.6572, 0.1434, 0.6964], ["O", 0.0702, 0.7252, 0.9045], ["Ta", 0.2273, 0.8935, 0.8803], ["O", 0.0071, 0.0326, 0.6729], ["O", 0.7027, 0.2274, 0.7841], ["O", 0.3333, 0.7956, 0.7201], ["O", 0.8, 0.6384, 0.6731], ["O", 0.7509, 0.5012, 0.7782], ["O", 0.1223, 0.9026, 0.847], ["Lu", 0.4225, 0.4588, 0.8114], ["O", 0.0317, 0.6746, 0.7229], ["O", 0.6469, 0.4721, 0.7206], ["O", 0.8788, 0.5382, 0.8337], ["O", 0.8624, 0.9909, 0.7991], ["Lu", 0.6151, 0.0476, 0.8656], ["O", 0.0167, 0.5312, 0.6718], ["O", 0.6577, 0.3213, 0.6732], ["Ta", 0.6583, 0.3291, 0.757], ["O", 0.3213, 0.3078, 0.7177], ["O", 0.3285, 0.8297, 0.9139], ["O", 0.5249, 0.1978, 0.7228]]}, "definitions": "The barrier for holes is the channel's valence edge less the insulator's, and that for electrons is the insulator's conduction edge less the channel's. By our own rule, the glass's valence edge passes over one filled level for every 20 anions, which in oxides usually puts it 0.2 to 0.7 eV under the highest, and with nitrogen can put it further. Its conduction edge passes over up to as many empty levels that are spread over fewer than ten atoms.", "run_times": ["r²SCAN and HSE06 on the channel's crystal (4 atoms): 11 s on 16 vCPUs (Intel Xeon).", "melt, quench and vibrations of the glass with PET-MAD, 6 runs (96 atoms): 981 to 3,598 s each on 4 vCPUs (AMD EPYC, Intel Xeon).", "r²SCAN relaxation of the glass in the DFT code, 6 runs (96 atoms): 207 to 634 s each on 16 vCPUs (AMD EPYC, Intel Xeon).", "levels of the glass in the DFT code, once with HSE06 and twice with dielectric-dependent PBE0, 6 runs (96 atoms): 291 to 834 s each on 16 vCPUs (AMD EPYC, Intel Xeon).", "melt and quench of the insulator on the channel with PET-MAD, 10 runs (273 atoms): 952 to 2,759 s each on 16 vCPUs (AMD EPYC, Intel Xeon).", "r²SCAN relaxation of the stack in the DFT code, 10 runs (363 atoms): 328 to 867 s each on 16 vCPUs (Intel Xeon)."]}